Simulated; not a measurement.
{"formula": "CrNi2Pt", "space_group": "I-4m2", "property": "relaxed structure and formation energy", "method": {"name": "r²SCAN", "program": "dft", "known_error": "On magnetic metals in our tests, it missed measured formation enthalpies by 0.08 eV per atom and volumes by 2% on average. Its competing phases and elements may have used any of our builds. Put on one zero, their energies agreed within 0.13 meV per atom in nine of ten, but about one magnetic run in fifty ended in another state."}, "notes": ["A learned potential took the relaxation's first steps, and DFT finished it. No distortion of lower symmetry was looked for, except any that an order of spins or orbitals brings, so the crystal may be unstable against one.", "The values with spin–orbit coupling rest on a further run, with no atom moved and the spins started along c. All the others leave it out.", "The hull is built from a list of measured and predicted phases of these elements, in the same method. Most of those were relaxed by a learned potential and then loosely by DFT, which in a few left the potential's cell as it was.", "In our tests the cohesive energies of 22 transition metals missed by 0.4 eV per atom on average, and a compound carries its elements' errors in proportion.", "The states at the Fermi level are averaged over about 0.1 eV.", "A label such as Ni1 counts that element's sites, in the structure's order.", "The formation energy is relative to antiferromagnetic bcc Cr, ferromagnetic fcc Ni and fcc Pt.", "Our list of phases has no other structure of this formula, so none was compared.", "r²SCAN puts the magnetic metals Cr, Fe and Co too low in energy beside many of their compounds, so one that has been made can seem unstable, most of all where that element is among its competing phases. In our tests, the formation energies of CoSb, Co₂P, Zr₂Co, HfCo₂, FeGe, FeSi and Cr₃Si lay about 0.1 to 0.2 eV per atom above measured ones, but those of Pt's alloys with Cr or Fe (CrPt₃, FePt, FePt₃ and Fe₃Pt) lay about as far below.", "r²SCAN can give a metal moments that are too large, or that the real one lacks, and can choose the wrong order."], "structure": {"cell": {"a": 3.637, "c": 7.442}, "sites": [["Cr", "2a", 0, 0, 0], ["Ni", "2b", 0, 0, 0.5], ["Ni", "2c", 0, 0.5, 0.25], ["Pt", "2d", 0, 0.5, 0.75]], "relaxed_in": "r²SCAN", "before_relaxation": {"source": "a calculated one from the Alexandria database", "space_group": "I-4m2", "cell": {"a": 3.657, "c": 7.425}, "sites": [["Cr", "2a", 0, 0, 0], ["Ni", "2b", 0, 0, 0.5], ["Ni", "2c", 0, 0.5, 0.25], ["Pt", "2d", 0, 0.5, 0.75]]}}, "values": {"formation_energy_eV_per_atom": -0.162, "energy_above_hull_meV_per_atom": 76, "cohesive_energy_eV_per_atom": 4.78, "band_gap_eV": 0.0, "states_at_fermi_level_per_eV_per_atom": 0.96, "unenhanced_sommerfeld_coefficient_mJ_per_K2_per_mol_of_atoms": 2.27, "density_g_per_cm3": 12.3, "volume_Å3_per_atom": 12.3, "magnetic_order": "antiferromagnetic", "kind_of_order_is_decided_in_this_method": true, "net_moment_μB_per_formula_unit": 0.0, "formation_energy_with_spin_orbit_eV_per_atom": -0.163, "band_gap_with_spin_orbit_eV": 0.0, "states_at_fermi_level_with_spin_orbit_per_eV_per_atom": 0.97, "dimensions_of_bonding": 3, "is_polar": false, "nearest_neighbours_Å": {"Cr–Ni": 2.57, "Ni–Pt": 2.57}, "neighbours": {"Cr": "8 Ni (4 at 2.57 and 4 at 2.60 Å) and 4 Pt at 2.60 Å [cuboctahedron]", "Ni1": "4 Cr at 2.57 Å, 4 Ni at 2.60 Å and 4 Pt at 2.60 Å [cuboctahedron]", "Ni2": "4 Pt at 2.57 Å, 4 Cr at 2.60 Å and 4 Ni at 2.60 Å [cuboctahedron]", "Pt": "8 Ni (4 at 2.57 and 4 at 2.60 Å) and 4 Cr at 2.60 Å [cuboctahedron]"}, "shortest_distances_of_other_pairs_Å": {"Cr–Cr": 3.64, "Pt–Pt": 3.64}, "lowest_mixture_of_other_formulas": [{"formula": "CrPt", "space_group": "P4/mmm", "share_of_atoms": 0.5, "formation_energy_eV_per_atom": -0.477, "structure_is_from": "the Materials Project"}, {"formula": "Ni", "share_of_atoms": 0.5}], "energy_above_that_mixture_meV_per_atom": 76}, "run_times": {"relaxation_and_ground_state": ["The learned potential PET-OMat, first guess at the structure, which DFT may not use (4 atoms): 8 s on 4 vCPUs (Intel Xeon).", "r²SCAN single point, 2 runs (4 atoms, spin-polarised): 48 s (200 k-points) and 74 s (600 k-points, light settings) on 4 vCPUs (AMD EPYC).", "r²SCAN relaxation (4 atoms, 800 k-points, spin-polarised, 6 steps): 22 s on 4 vCPUs (AMD EPYC).", "r²SCAN relaxation, 4 runs (spin-polarised): from 18 s (4 atoms, 4,500 k-points, 4 steps) to 1.8 min (16 atoms, 192 k-points, 7 steps) on 16 vCPUs, summing to 2.9 min.", "r²SCAN single point, 10 runs: from 6 s (4 atoms, 600 k-points, light settings) to 65 s (8 atoms, 968 k-points, spin-polarised) on 4 vCPUs (AMD EPYC), summing to 3.5 min.", "r²SCAN single point, 2 runs (16 atoms, spin-polarised, light settings): 18 s (216 k-points) and 21 s (256 k-points) on 16 vCPUs (AMD EPYC).", "r²SCAN single point with band energies (8 atoms, 968 k-points, bands at 205 k-points, spin-polarised): 25 s on 16 vCPUs (AMD EPYC).", "r²SCAN single point with density of states (8 atoms, 216 k-points, 1,728-point k-mesh for the density of states, spin-polarised): 18 s on 16 vCPUs (AMD EPYC).", "r²SCAN+SOC single point with density of states (8 atoms, 216 k-points, 1,728-point k-mesh for the density of states): 84 s on 16 vCPUs (Intel Xeon).", "Together these used 1.9 vCPU-hours."]}}